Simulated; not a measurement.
{"formula": "K2SnCl6", "space_group": "Fm-3m", "property": "Mössbauer parameters", "of": {"nucleus": "119Sn"}, "method": {"name": "r²SCAN+rVV10", "program": "dft", "known_error": "In our tests its isomer shifts missed 27 measured ones by 0.12 mm/s on average, and its splittings were typically a quarter off, and too large for tin(II)."}, "notes": ["The parameters are for atoms at rest. Velocities are for the γ ray of 23.87 keV.", "The isomer shift is against CaSnO₃ or SnO₂, from the density at the nucleus by a straight line that is fitted to the measured shifts of 27 sites. How well it ranks similar crystals hasn't been tested.", "The values leave out spin–orbit coupling.", "The remaining notes are on the crystal's structure and ground state.", "A real form can lie above another if it is made at high pressure or temperature. DFT can also misrank two forms, as r²SCAN puts rutile above anatase, and hcp Co above bcc.", "The gap of a halide in r²SCAN+rVV10 is typically 25 to 35% too narrow, by our tests."], "caution": "The crystal's structure or ground state is in some doubt; see the notes after the results.", "structure": {"cell": {"a": 9.882}, "sites": [["K", "8c", 0.25, 0.25, 0.25], ["Sn", "4a", 0, 0, 0], ["Cl", "24e", 0.2465, 0, 0]], "relaxed_in": "r²SCAN+rVV10", "starting_structure": "a measured one from the Crystallography Open Database"}, "values": {"sites": {"Sn": {"isomer_shift_mm_per_s": 0.65, "quadrupole_splitting_mm_per_s": 0}}}, "ground_state": {"method": "r²SCAN+rVV10", "program": "dft", "energy_above_hull_meV_per_atom": 6, "magnetic_order": "none"}, "notes_on_the_results": {"notes": ["By Löwdin's projections, Sn's valence shell holds 1.04 s and 1.82 p electrons. These counts move charge from anions to cations, so they compare only between sites with like neighbours, and to about 0.03 electron. In a few test crystals an s electron was worth about +3.6 mm/s of shift, and a p electron −0.4.", "The remaining notes are on the crystal's structure and ground state.", "The crystal lies 6 meV per atom above another structure of this formula, one from the Materials Project in space group P2_1/c."]}, "run_times": {"this_property": ["r²SCAN+rVV10 single point with electric field gradients (9 atoms, 6×6×6 k-mesh): 9 s on 4 vCPUs (AMD EPYC).", "r²SCAN+rVV10 single point (9 atoms, 6×6×6 k-mesh): 12 s on 4 vCPUs (AMD EPYC).", "Together these used 84 vCPU-seconds."]}}